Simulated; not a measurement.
{"formula": "LiSr6Tl", "space_group": "I4/mmm", "property": "plasma frequency and Fermi velocity", "method": {"name": "r²SCAN", "program": "The DFT code and BoltzTraP2 26.3.1", "known_error": "In our tests on 28 metals, its plasma frequencies missed the measured ones by 13% in the median and were mostly too high, most of all in the magnets Fe and FeSn, at 1.7 and 2.6 times the measured."}, "notes": ["BoltzTraP2 interpolated the bands from 220 irreducible k-points. The sums over the Fermi surface are at 300 K, without spin–orbit coupling. The plasma frequency is Drude's, unscreened. All electrons are taken to have one mean free path λ, which isn't calculated. Correlations that make electrons heavier are left out.", "These are the figures of the magnetic order that is given, and can change much with that order."], "caution": "The crystal's structure or ground state is in some doubt; see the notes after the results.", "values": {"plasma_frequency_eV": 1.97, "rms_fermi_velocity_1e5_m_per_s": 3.97, "resistivity_times_mean_free_path_1e-16_ohm_m2": 53.8, "lowest_plasma_frequency_eV": 0.59, "highest_plasma_frequency_eV": 2.38, "resistivity_times_mean_free_path_along_best_axis_1e-16_ohm_m2": 37.3, "resistivity_times_mean_free_path_along_worst_axis_1e-16_ohm_m2": 470}, "structure": {"cell": {"a": 5.819, "c": 21.509}, "sites": [["Li", "2a", 0, 0, 0], ["Sr", "4e", 0, 0, 0.2506], ["Sr", "8g", 0, 0.5, 0.0942], ["Tl", "2b", 0, 0, 0.5]], "relaxed_in": "r²SCAN", "starting_structure": "a calculated one from the Alexandria database"}, "ground_state": {"method": "r²SCAN", "program": "dft", "energy_above_hull_meV_per_atom": 18, "magnetic_order": "antiferromagnetic"}, "notes_on_the_results": {"notes": ["The plasma frequency is 2.38 eV in the ab plane and 0.59 along c, with a root mean square of 1.97. On their own k-mesh, these sums have 0.43 states per eV and atom at the Fermi level.", "The resistivity times λ is 37.3 × 10⁻¹⁶ Ω m² in the ab plane and 470 along c, with a harmonic mean of 53.8.", "The remaining notes are on the crystal's structure and ground state.", "DFT often gives a metal weak moments that the real one lacks, so this one's may not be real."]}, "run_times": {"this_property": ["r²SCAN single point with band energies, 7 runs (16 atoms, 144 k-points, spin-polarised): from 58 s (bands at 24 k-points) to 3.5 min (bands at 320 k-points) on 16 vCPUs (Intel Xeon), summing to 16 min.", "BoltzTraP2, band interpolation and Boltzmann transport, 4 runs (16 atoms): from 4 s (22 bands, 24 irreducible k-points) to 7 s (24 bands, 84 irreducible k-points) on 4 vCPUs (Intel Xeon), summing to 21 s.", "Together these used 4.3 vCPU-hours."]}}